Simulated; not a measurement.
{"formula": "SrMgAu2Si", "space_group": "I-4m2", "property": "relaxed structure and formation energy", "method": {"name": "r²SCAN", "program": "our DFT code", "known_error": "On alloys and other crystals with few anions or none in our tests, it missed measured formation enthalpies by 0.05 eV per atom and volumes by 1.5% on average. Its competing phases and elements may have used any of our builds. Put on one zero, their energies agreed within 0.13 meV per atom in nine of ten, but about one magnetic run in fifty ended in another state."}, "notes": ["A learned potential took the relaxation's first steps, and DFT finished it. No distortion of lower symmetry was looked for, except any that an order of spins or orbitals brings, so the crystal may be unstable against one.", "The values with spin–orbit coupling rest on a further run, with no atom moved. All the others leave it out. In our tests on six compounds, our DFT code and VASP differed by 0.01 eV per atom on average in the coupling's effect on the formation energy.", "The hull is built from a list of measured and predicted phases of these elements, in the same method. Most of those were relaxed by a learned potential and then loosely by DFT, which in a few left the potential's cell as it was.", "In our tests the cohesive energies of 22 transition metals missed by 0.4 eV per atom on average, and a compound carries its elements' errors in proportion.", "The states at the Fermi level are averaged over about 0.1 eV.", "The formation energy is relative to fcc Sr (ferromagnetic in r²SCAN, unlike the real metal; the moments lower that metal by about 8 meV per Sr atom), hcp Mg, fcc Au and diamond Si.", "Our list of phases has no other structure of this formula, so none was compared."], "values": {"formation_energy_eV_per_atom": -0.581, "energy_above_hull_meV_per_atom": 99, "cohesive_energy_eV_per_atom": 3.58, "band_gap_eV": 0.0, "states_at_fermi_level_per_eV_per_atom": 0.41, "unenhanced_sommerfeld_coefficient_mJ_per_K2_per_mol_of_atoms": 0.97, "density_g_per_cm3": 8.19, "volume_Å3_per_atom": 21.64, "magnetic_order": "none", "formation_energy_with_spin_orbit_eV_per_atom": -0.602, "band_gap_with_spin_orbit_eV": 0.0, "states_at_fermi_level_with_spin_orbit_per_eV_per_atom": 0.46, "dimensions_of_bonding": 3, "is_polar": false, "nearest_neighbours_Å": {"Au–Si": 2.61, "Mg–Au": 2.61, "Sr–Au": 3.4}, "neighbours": {"Sr": "8 Au at 3.40 Å, 4 Mg at 3.57 Å and 4 Si at 3.57 Å", "Mg": "4 Au at 2.61 Å, 4 Si at 3.10 Å and 4 Sr at 3.57 Å [distorted cuboctahedron]", "Au": "2 Mg at 2.61 Å, 2 Si at 2.61 Å, 1 Au at 2.81 Å and 4 Sr at 3.40 Å", "Si": "4 Au at 2.61 Å, 4 Mg at 3.10 Å and 4 Sr at 3.57 Å [distorted cuboctahedron]"}, "lowest_mixture_of_other_formulas": [{"formula": "MgAu", "space_group": "Pm-3m", "share_of_atoms": 0.4, "formation_energy_eV_per_atom": -0.61, "structure_is_from": "the Materials Project"}, {"formula": "Sr2AuSi3", "space_group": "Fmmm", "share_of_atoms": 0.4, "formation_energy_eV_per_atom": -0.692, "structure_is_from": "OQMD"}, {"formula": "SrAu2", "space_group": "Imma", "share_of_atoms": 0.2, "formation_energy_eV_per_atom": -0.793, "structure_is_from": "the Materials Project"}], "energy_above_that_mixture_meV_per_atom": 99}, "structure": {"cell": {"a": 4.384, "c": 11.262}, "sites": [["Sr", "2a", 0, 0, 0], ["Mg", "2c", 0, 0.5, 0.25], ["Au", "4e", 0, 0, 0.3753], ["Si", "2d", 0, 0.5, 0.75]], "relaxed_in": "r²SCAN", "before_relaxation": {"source": "a calculated one from the Open Quantum Materials Database", "space_group": "I-4m2", "cell": {"a": 4.398, "c": 11.473}, "sites": [["Sr", "2a", 0, 0, 0], ["Mg", "2c", 0, 0.5, 0.25], ["Au", "4e", 0, 0, 0.3761], ["Si", "2d", 0, 0.5, 0.75]]}}, "notes_on_the_results": {"notes": ["No lower state came from starting with parallel spins."]}, "run_times": {"relaxation_and_ground_state": ["The learned potential PET-MAD, first guess at the structure, which DFT may not use (5 atoms): 15 s on 4 vCPUs (AMD EPYC).", "Our DFT code, r²SCAN single point, 5 runs (5 atoms): from 6 s (288 k-points, light settings) to 17 s (100 k-points, spin-polarised) on 4 vCPUs, summing to 51 s.", "Our DFT code, r²SCAN relaxation (5 atoms, 400 k-points, 5 steps): 11 s on 4 vCPUs (AMD EPYC).", "Our DFT code, r²SCAN single point with band energies (5 atoms, 400 k-points, bands at 184 k-points): 61 s on 4 vCPUs (Intel Xeon).", "Our DFT code, r²SCAN single point with density of states (5 atoms, 243 k-points, 1,944-point k-mesh for the density of states): 11 s on 4 vCPUs (AMD EPYC).", "Our DFT code, r²SCAN+SOC single point with density of states (5 atoms, 243 k-points, 1,944-point k-mesh for the density of states): 18 s on 16 vCPUs (AMD EPYC).", "Together these used 15 vCPU-minutes."]}}